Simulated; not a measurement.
{"material": "amorphous Sb₄₀Ge₂₅Te₃₅", "nominal_atomic_percent": {"Ge": 25.0, "Sb": 40.0, "Te": 35.0}, "how_its_cells_were_made": "A learned potential (a NEP) cooled 6 melts of about 100 atoms (starting temperature 1200 K) at 0.7 K/ps, under 0.3 GPa, and another, PET-MAD, annealed them. VASP, in r²SCAN+rVV10 without spin, then relaxed each glass's atoms and volume at 0 K. The melts were cooled under a load, which was chosen to bring six trial glasses near their measured densities. So fast a quench leaves more disorder than a real glass has, and the composition may really crystallise or unmix.", "cell": "Number 5 of 6. One cell's values scatter about the glass's.", "atoms_in_the_cell": {"Ge": 25, "Sb": 40, "Te": 35}, "structure": {"method": "A learned potential's quench, last relaxed in r²SCAN+rVV10 by our DFT code.", "cubic_cell_side_angstrom": 14.748, "positions_angstrom": {"Ge": [[2.32, 12.61, 4.76], [11.02, 9.34, 6.6], [13.82, 11.04, 8.9], [3.16, 9.54, 13.29], [10.97, 12.67, 1.59], [11.15, 10.3, 2.24], [10.04, 5.18, 0.76], [10.75, 13.58, 12.48], [10.61, 5.03, 13.05], [0.04, 4.44, 8.51], [12.63, 7.06, 9.94], [7.34, 0.11, 11.93], [9.56, 0.15, 4.46], [3.79, 1.62, 12.62], [5.61, 13.15, 12.44], [5.91, 11.16, 11.05], [12.24, 10.04, 4.46], [12.02, 8.75, 0.53], [7.73, 11.55, 3.16], [4.89, 4.8, 9.69], [11.86, 6.61, 2.0], [4.64, 5.55, 1.79], [3.5, 14.09, 11.6], [10.78, 9.22, 13.08], [2.75, 11.59, 14.62]], "Sb": [[6.63, 10.31, 0.11], [13.06, 2.01, 11.51], [10.42, 2.82, 2.02], [6.76, 3.81, 13.45], [1.35, 10.48, 1.94], [3.32, 13.8, 8.92], [7.92, 1.45, 2.72], [10.22, 3.92, 4.8], [6.35, 7.01, 6.77], [8.4, 11.25, 9.99], [12.01, 14.41, 10.22], [5.83, 13.12, 7.34], [5.12, 12.79, 0.25], [9.39, 1.03, 13.44], [4.52, 9.36, 1.89], [9.1, 7.19, 12.25], [8.93, 6.04, 7.71], [13.34, 12.42, 5.3], [1.34, 7.58, 13.75], [14.36, 9.81, 14.43], [8.72, 9.16, 2.24], [5.04, 11.76, 3.44], [13.31, 1.37, 14.34], [0.78, 2.18, 9.75], [5.41, 0.15, 5.12], [5.68, 8.96, 12.55], [0.74, 4.61, 5.92], [1.73, 3.81, 0.46], [10.29, 2.92, 11.37], [2.13, 8.15, 8.15], [4.83, 10.64, 6.05], [12.99, 6.12, 5.62], [2.41, 1.83, 2.8], [13.66, 4.07, 0.67], [3.84, 11.02, 9.32], [2.37, 3.91, 12.39], [14.68, 13.45, 9.8], [9.14, 11.42, 12.8], [6.53, 2.21, 6.87], [1.34, 12.93, 12.75]], "Te": [[1.79, 10.23, 11.09], [12.53, 12.78, 14.24], [4.07, 3.33, 7.5], [7.61, 4.43, 9.58], [1.23, 0.56, 14.46], [8.44, 13.41, 1.28], [14.46, 2.4, 3.31], [12.71, 9.64, 11.28], [8.83, 12.53, 5.34], [8.38, 14.07, 9.66], [1.93, 6.48, 1.56], [7.47, 5.76, 0.71], [0.38, 12.99, 2.87], [9.9, 7.95, 9.61], [11.87, 14.48, 3.24], [14.39, 0.62, 7.73], [0.89, 11.2, 6.61], [10.35, 1.58, 6.46], [13.42, 8.22, 7.5], [13.16, 5.59, 12.9], [14.05, 8.23, 3.8], [7.36, 3.83, 4.52], [9.96, 7.22, 3.92], [5.79, 1.96, 10.87], [12.19, 4.44, 8.37], [4.58, 5.57, 12.89], [7.44, 9.59, 6.54], [1.0, 6.37, 10.06], [2.54, 6.75, 5.79], [2.61, 0.53, 5.49], [3.83, 4.05, 3.88], [5.23, 1.83, 0.1], [4.93, 7.55, 9.19], [11.56, 11.84, 7.7], [5.65, 7.42, 3.51]]}}, "density": {"method": "The volume that VASP's r²SCAN+rVV10 gave after the learned potential's quench.", "known_error": "It was about 4% under the measured density in 32 chalcogenide glasses and films.", "g_per_cm3": 5.77}, "thermal_conductivity": {"method": "Calculated by the harmonic theory of Allen and Feldman, in r²SCAN+rVV10 without spin, by our plane-wave PAW DFT code. That relaxed the cell's atoms again at its volume, to 0.003 eV/Å, and found its force constants by perturbation theory, at 300 eV and Γ. They were interpolated to 4×4×4 wavevectors. The long-ranged forces of the Born charges are left out in this cell, where the filled and empty levels at that k-point, which may be a defect's, lie within 0.5 eV, and the levels there are smeared by 0.05 eV. A mode's diffusivity sums its couplings to the others by the heat flux, and we gave that sum's delta function a Gaussian's standard deviation of 0.3 meV, which is four spacings of the lower half of the modes. The modes have Bose–Einstein statistics, and the structure is frozen at every temperature. Anharmonicity, the long free paths of sound waves, any electrons' heat and a film's interfaces are left out.", "known_error": "It usually reads low, and it failed its check on changes. For about 35 chalcogenide glasses and films at room temperature, it gave a median of about 0.75 of the measured value, and 0.6 to 1.15 for eight in ten. Most bulk selenides read about 0.7, as did Ge₂Sb₂Te₅, the best-measured film, while one laboratory's films and two Te-rich glasses mostly read high. It followed the changes among bulk Ge–Ga–Se glasses, but among like tellurides it did worse than assuming none. Other temperatures are unchecked, and many such glasses soften or crystallise below 600 K.", "at_300_k_w_per_m_k": 0.146, "along_x_y_and_z_at_300_k_w_per_m_k": [0.142, 0.157, 0.14], "by_temperature_w_per_m_k": {"100 K": 0.138, "150 K": 0.143, "200 K": 0.145, "250 K": 0.146, "300 K": 0.146, "400 K": 0.147, "500 K": 0.147, "600 K": 0.147}}, "run_times": ["r²SCAN+rVV10 relaxation, perturbation theory and Allen–Feldman sums in our DFT code (100 atoms): 982 s on 16 vCPUs (AMD EPYC)."]}